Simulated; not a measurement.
{"formula": "Co2Ni3Cu", "space_group": "P-3m1", "property": "plasma frequency and Fermi velocity", "method": {"name": "r²SCAN", "program": "The DFT code and BoltzTraP2 26.3.1", "known_error": "In our tests on 28 metals, its plasma frequencies missed the measured ones by 13% in the median and were mostly too high, most of all in the magnets Fe and FeSn, at 1.7 and 2.6 times the measured."}, "notes": ["BoltzTraP2 interpolated the bands from 3582 irreducible k-points. The sums over the Fermi surface are at 300 K, without spin–orbit coupling. The plasma frequency is Drude's, unscreened. All electrons are taken to have one mean free path λ, which isn't calculated. Correlations that make electrons heavier are left out.", "These are the figures of the magnetic order that is given, and can change much with that order.", "The remaining notes are on the crystal's structure and ground state.", "r²SCAN puts the magnetic metals Cr, Fe and Co too low in energy beside many of their compounds, so one that has been made can seem unstable, most of all where that element is among its competing phases.", "r²SCAN can give a metal moments that are too large, or that the real one lacks, and can choose the wrong order."], "values": {"plasma_frequency_eV": 6.1, "rms_fermi_velocity_1e5_m_per_s": 4.24, "resistivity_times_mean_free_path_1e-16_ohm_m2": 8.0, "lowest_plasma_frequency_eV": 5.75, "highest_plasma_frequency_eV": 6.27, "resistivity_times_mean_free_path_along_best_axis_1e-16_ohm_m2": 7.36, "resistivity_times_mean_free_path_along_worst_axis_1e-16_ohm_m2": 9.69, "spin_polarisation_of_current_percent": 64}, "structure": {"cell": {"a": 4.944, "c": 6.094}, "sites": [["Co", "1a", 0, 0, 0], ["Co", "3e", 0.5, 0, 0], ["Ni", "6i", 0.1652, 0.8348, 0.3302], ["Cu", "2d", "1/3", "2/3", 0.6611]], "relaxed_in": "r²SCAN", "starting_structure": "a calculated one from the Alexandria database"}, "ground_state": {"method": "r²SCAN", "program": "dft", "energy_above_hull_meV_per_atom": 70, "magnetic_order": "ferromagnetic"}, "notes_on_the_results": {"notes": ["The plasma frequency is 6.27 eV in the ab plane and 5.75 along c, with a root mean square of 6.10.", "The resistivity times λ is 7.36 × 10⁻¹⁶ Ω m² in the ab plane and 9.69 along c, with a harmonic mean of 8.00.", "The mean plasma frequency is 5.53 eV for the majority spin and 2.57 eV for the minority spin, which add in squares. In these sums the two spins have 0.14 and 0.71 states per eV and atom, with root-mean-square velocities of 9.32 and 1.96 × 10⁵ m/s. With one relaxation time, the current's spin polarisation is 64%, in favour of the majority spin."]}, "run_times": {"this_property": ["r²SCAN single point with band energies, 24 runs (12 atoms, 800 k-points, spin-polarised): from 15 s (bands at 181 k-points) to 2.3 min (bands at 299 k-points) on 16 vCPUs, summing to 15 min.", "BoltzTraP2, band interpolation and Boltzmann transport, 4 runs (12 atoms): from 54 s (21 bands, 94 irreducible k-points) to 79 s (21 bands, 423 irreducible k-points) on 4 vCPUs (AMD EPYC), summing to 4.4 min.", "BoltzTraP2, band interpolation and Boltzmann transport (12 atoms, 21 bands, 3,582 irreducible k-points): 99 s on 32 vCPUs (Intel Xeon).", "Together these used 5.3 vCPU-hours."]}}